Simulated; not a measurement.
{"formula": "VFe2Ru", "space_group": "F-43m", "property": "Bader charges", "method": {"name": "r²SCAN, with Bader's analysis of the density", "program": "our DFT code", "known_error": "In our tests on over 100 crystals, our DFT code's and VASP's mean charges of an element differed by 0.01 e in the median, and by about 0.3 e at most, in perchlorates, where our DFT code's match a calculation with all the electrons."}, "notes": ["Sites are numbered by element in the order of the structure's list, and are given only where an element's atoms differ by 0.05 e or more.", "A Bader charge is not an oxidation state: in a salt it's usually smaller, and in an alloy it also counts how the atoms share the space.", "Our own script averages the atoms' charges, and gives any maximum of the density on a bond between two like atoms of a non-metal or metalloid to those atoms.", "Electrons between the atoms, as in an electride, count as an atom's unless the density has a maximum there.", "The remaining notes are on the crystal's structure and ground state.", "r²SCAN puts the magnetic metals Cr, Fe and Co too low in energy beside many of their compounds, so one that has been made can seem unstable, most of all where that element is among its competing phases.", "r²SCAN can give a metal moments that are too large, or that the real one lacks, and can choose the wrong order."], "caution": "The crystal's structure or ground state is in some doubt; see the notes after the results.", "structure": {"cell": {"a": 5.872}, "sites": [["V", "4a", 0, 0, 0], ["Fe", "4b", 0.5, 0.5, 0.5], ["Fe", "4c", 0.25, 0.25, 0.25], ["Ru", "4d", 0.75, 0.75, 0.75]], "relaxed_in": "r²SCAN", "starting_structure": "a calculated one from the Open Quantum Materials Database"}, "values": {"mean_charges_e": {"V": 1.04, "Fe": 0.01, "Ru": -1.06}, "charges_of_unlike_sites_e": {"Fe1": 0.2, "Fe2": -0.18}, "mean_basin_volumes_Å3": {"V": 9.6, "Fe": 11.8, "Ru": 17.4}}, "ground_state": {"method": "r²SCAN", "program": "our DFT code", "energy_above_hull_meV_per_atom": 36, "magnetic_order": "ferrimagnetic"}, "notes_on_the_results": {"notes": ["The remaining notes are on the crystal's structure and ground state.", "The ground state leaves out spin–orbit coupling, which is strong on Ru, and can change or remove the moments, and with them the order and any gap."]}, "run_times": {"this_property": ["Our DFT code, r²SCAN single point with Bader charges (4 atoms, 16×16×16 k-mesh, spin-polarised): 65 s on 4 vCPUs (AMD EPYC)."]}}